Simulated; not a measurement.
{"formula": "Ti4CoGa3", "space_group": "P4/mmm", "property": "a calculation that gave no result", "of": {"calculation": "the spins' linear response", "settings": {"transition": "Néel", "functional": "r2SCAN"}}, "method": {"name": "the spins' linear response, for the crystal as relaxed in r²SCAN", "program": "dft"}, "notes": ["The remaining notes are on the crystal's structure and ground state.", "r²SCAN puts the magnetic metals Cr, Fe and Co too low in energy beside many of their compounds, so one that has been made can seem unstable, most of all where that element is among its competing phases.", "r²SCAN can give a metal moments that are too large, or that the real one lacks, and can choose the wrong order."], "caution": "The crystal's structure or ground state is in some doubt; see the notes after the results.", "structure": {"cell": {"a": 2.827, "c": 14.941}, "sites": [["Ti", "2g", 0, 0, 0.1075], ["Ti", "2g", 0, 0, 0.3684], ["Co", "1c", 0.5, 0.5, 0], ["Ga", "1d", 0.5, 0.5, 0.5], ["Ga", "2h", 0.5, 0.5, 0.239]], "relaxed_in": "r²SCAN", "starting_structure": "a calculated one from the Alexandria database"}, "ground_state": {"method": "r²SCAN", "program": "dft", "energy_above_hull_meV_per_atom": 61, "magnetic_order": "antiferromagnetic", "kind_of_order_is_decided_in_this_method": false}, "notes_on_the_results": {"notes": ["The calculation in r²SCAN gave no ordering temperature. The response couldn't be completed, as happens where a moment dies on the finer mesh or the state is unstable, so there are no values.", "The remaining notes are on the crystal's structure and ground state.", "The magnetic order is undecided, since the lowest states are too close to rank with confidence."]}, "run_times": {"this_calculation": ["r²SCAN single point (16 atoms, 98 k-points, spin-polarised, light settings): 17 s on 4 vCPUs (Intel Xeon).", "r²SCAN single point with exchange couplings, stopped by an error (16 atoms, 450 k-points, spin-polarised): 18 min on 16 vCPUs (Intel Xeon).", "Together these used 4.7 vCPU-hours."]}}